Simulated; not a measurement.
{"formula": "La2Mg3Cu2", "space_group": "C2/m", "property": "relaxed structure and formation energy", "method": {"name": "r²SCAN", "program": "dft", "known_error": "On alloys and other crystals with few anions or none in our tests, it missed measured formation enthalpies by 0.05 eV per atom and volumes by 1.5% on average. Its competing phases and elements may have used any of our builds. Put on one zero, their energies agreed within 0.13 meV per atom in nine of ten, but about one magnetic run in fifty ended in another state."}, "notes": ["A learned potential took the relaxation's first steps, and DFT finished it. No distortion of lower symmetry was looked for, except any that an order of spins or orbitals brings, so the crystal may be unstable against one.", "The hull is built from a list of measured and predicted phases of these elements, in the same method. Most of those were relaxed by a learned potential and then loosely by DFT, which in a few left the potential's cell as it was.", "In our tests the cohesive energies of 22 transition metals missed by 0.4 eV per atom on average, and a compound carries its elements' errors in proportion.", "The states at the Fermi level are averaged over about 0.1 eV.", "A label such as Mg1 counts that element's sites, in the structure's order.", "The formation energy is relative to double hcp La, hcp Mg and fcc Cu.", "Our list of phases has no other structure of this formula, so none was compared."], "structure": {"cell": {"a": 9.672, "b": 4.648, "c": 7.417, "beta": 92.72}, "sites": [["La", "4i", 0.3617, 0, 0.6497], ["Mg", "2a", 0, 0, 0], ["Mg", "4i", 0.3289, 0, 0.1367], ["Cu", "4i", 0.0626, 0, 0.6494]], "relaxed_in": "r²SCAN", "before_relaxation": {"source": "a calculated one from the Alexandria database", "space_group": "C2/m", "cell": {"a": 10.036, "b": 4.529, "c": 7.411, "beta": 93.77}, "sites": [["La", "4i", 0.3657, 0, 0.6514], ["Mg", "2a", 0, 0, 0], ["Mg", "4i", 0.3267, 0, 0.1376], ["Cu", "4i", 0.0706, 0, 0.6481]]}}, "values": {"formation_energy_eV_per_atom": -0.143, "energy_above_hull_meV_per_atom": 29, "cohesive_energy_eV_per_atom": 3.11, "band_gap_eV": 0.0, "states_at_fermi_level_per_eV_per_atom": 0.5, "unenhanced_sommerfeld_coefficient_mJ_per_K2_per_mol_of_atoms": 1.18, "density_g_per_cm3": 4.76, "volume_Å3_per_atom": 23.79, "magnetic_order": "none", "dimensions_of_bonding": 3, "is_polar": false, "nearest_neighbours_Å": {"Cu–Cu": 2.47, "Mg–Cu": 2.7, "La–Cu": 2.89}, "neighbours": {"La": "5 Cu (1 at 2.89, 2 at 3.03 and 2 at 3.32 Å), 7 Mg at 3.32 to 3.80 Å and 3 La (1 at 3.56 and 2 at 3.81 Å)", "Mg1": "2 Cu at 2.70 Å (180° apart) and 6 Mg (4 at 3.05 and 2 at 3.29 Å)", "Mg2": "2 Cu at 2.98 Å, 5 Mg (2 at 3.05, 1 at 3.29 and 2 at 3.40 Å) and 5 La at 3.32 to 3.80 Å", "Cu": "1 Cu at 2.47 Å, 3 Mg (1 at 2.70 and 2 at 2.98 Å) and 5 La (1 at 2.89, 2 at 3.03 and 2 at 3.32 Å)"}, "lowest_mixture_of_other_formulas": [{"formula": "LaMg2Cu", "space_group": "Cmcm", "share_of_atoms": 0.762, "formation_energy_eV_per_atom": -0.171, "structure_is_from": "OQMD"}, {"formula": "La2MgCu2", "space_group": "P4/mbm", "share_of_atoms": 0.238, "formation_energy_eV_per_atom": -0.175, "structure_is_from": "the Materials Project"}], "energy_above_that_mixture_meV_per_atom": 29}, "notes_on_the_results": {"notes": ["No lower state came from starting with parallel or opposed spins."]}, "run_times": {"relaxation_and_ground_state": ["The learned potential PET-MAD, first guess at the structure, which DFT may not use (7 atoms): 11 s on 4 vCPUs (AMD EPYC).", "r²SCAN single point, 9 runs (7 atoms): from 11 s (200 k-points, light settings) to 32 s (200 k-points, spin-polarised, light settings) on 4 vCPUs (AMD EPYC), summing to 2.5 min.", "r²SCAN single point, 5 runs: from 9 s (7 atoms, 576 k-points) to 27 s (14 atoms, 120 k-points, spin-polarised, light settings) on 16 vCPUs (AMD EPYC), summing to 88 s.", "r²SCAN relaxation (7 atoms, 240 k-points, 7 steps): 15 s on 16 vCPUs (AMD EPYC).", "r²SCAN single point with band energies (7 atoms, 288 k-points, bands at 396 k-points): 14 s on 16 vCPUs (AMD EPYC).", "Together these used 42 vCPU-minutes."]}}